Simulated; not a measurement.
{"formula": "Ca2FeTaO6", "space_group": "P2_1/m", "property": "band gap and magnetic moments under pressure", "method": {"name": "r²SCAN+U (U = 2.5 eV on Fe), from cells of slightly less and more volume with the shape and atoms relaxed, at 0 K", "program": "dft", "known_error": "In our tests of r²SCAN on nine mostly stiff crystals without moments, the gap's dE/d ln V was on average 1.0 eV from the measured one and its dE/dP 7 meV per GPa, though a soft crystal's error per GPa can be many times that, and those tests say nothing of a magnet's slopes."}, "notes": ["The slopes leave out spin–orbit coupling, which can change them.", "The remaining notes are on the crystal's structure and ground state.", "In our tests on oxides, the gap in r²SCAN with a U missed measured ones by 0.5 eV on average, and was about as often too wide as too narrow.", "r²SCAN+U can choose the wrong magnetic order, or give one to a crystal that really has none."], "caution": "Some of these results are doubtful; see the notes after them.", "structure": {"cell": {"a": 5.433, "b": 7.72, "c": 5.597, "beta": 90.21}, "sites": [["Ca", "2e", 0.0126, 0.25, 0.4364], ["Ca", "2e", 0.493, 0.25, 0.9589], ["Fe", "2a", 0, 0, 0], ["Ta", "2d", 0.5, 0, 0.5], ["O", "2e", 0.5922, 0.25, 0.5283], ["O", "2e", 0.9132, 0.25, 0.0272], ["O", "4f", 0.2084, 0.0456, 0.6972], ["O", "4f", 0.3042, 0.0476, 0.2104]], "relaxed_in": "r²SCAN+U (U = 2.5 eV on Fe)", "starting_structure": "a calculated one from the Materials Project"}, "values": {"gap_slope_with_pressure_meV_per_GPa": -1.2, "gap_slope_with_log_volume_eV": 0.22, "least_direct_gap_slope_with_log_volume_eV": -0.11, "log_moment_slope_with_log_volume": 0.05, "hydrostatic_bulk_modulus_GPa": 173}, "ground_state": {"method": "r²SCAN+U", "program": "dft", "energy_above_hull_meV_per_atom": 16, "band_gap_eV": 2.48, "band_gap_with_spin_orbit_eV": 2.48, "magnetic_order": "antiferromagnetic"}, "notes_on_the_results": {"notes": ["With 2% less and more volume (steps of 0.02 in ln V), and the shape and atoms relaxed, in the same magnetic order, the pressure changes by +3.61 and −3.31 GPa, which is a bulk modulus of 173 GPa. Each 1% of volume changes a by 0.37%, b by 0.30% and c by 0.33%, and the angles too.", "The r²SCAN+U gap changes by −7 meV when squeezed and by +1 meV when stretched, so dE/d ln V is 0.22 eV and dE/dP is −1.2 meV per GPa. The two sides differ, so that slope is rough.", "The least direct gap changes by 0 meV when squeezed and by −5 meV when stretched, so its dE/d ln V is −0.11 eV and its dE/dP is 0.6 meV per GPa. The two sides differ, so that slope is rough.", "The integral of the spin density's size, which is 0.47 μB per atom, changes by −0.10% when squeezed and by +0.09% when stretched, so d ln m/d ln V is 0.05.", "A slope of under 1 eV in the volume is within the method's error, so even its sign is unsure.", "The remaining notes are on the crystal's structure and ground state.", "The crystal lies 16 meV per atom above another structure of this formula, one built by analogy with a form of Sr₂FeTaO₆, in space group P2_1/c."]}, "run_times": {"this_property": ["r²SCAN+U relaxation in a fixed cell, 7 runs (40 atoms, 105 k-points, spin-polarised): from 59 s (1 step) to 2.2 min (4 steps) on 16 vCPUs (AMD EPYC), summing to 11 min.", "r²SCAN+U single point with band energies, 3 runs (40 atoms, 105 k-points, bands at 57 k-points, spin-polarised): 41 to 71 s each on 16 vCPUs (AMD EPYC), summing to 3.0 min.", "Together these used 3.8 vCPU-hours."]}}